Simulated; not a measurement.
{"formula": "CaNpCl6", "space_group": "R-3", "property": "refractive index and optical absorption", "method": {"name": "r²SCAN+rVV10 by independent particles, moved to HSE06's gap, without excitons, local fields, phonons or spin–orbit coupling", "program": "dft", "known_error": "We have no test on magnets, and in our tests on 54 other crystals with direct gaps over 1.2 eV, it missed the refractive index measured below the gap by 3% on average."}, "notes": ["In a magnet one shift for all transitions is crude, and those within an ion's own shell, which colour many such crystals, are missing. With Np, spin–orbit coupling could lower the edge by anything from almost nothing to about 1.2 eV, and no value from this spectrum is corrected for that. If p, d or f levels of Np form a band edge, spin–orbit coupling mixes them, which can brighten a weak or forbidden transition, though not one that parity forbids. r²SCAN+rVV10 misplaces the f levels of Np, so the transitions from or to them are unreliable.", "Spin–orbit coupling, which is left out, splits a partly filled f shell, and may change the gap and this spectrum markedly.", "The onsets share the error of HSE06's gap. We have no test on such magnets, and in our tests on four magnetic dioxides of actinides HSE06 missed the measured gap by 0.3 eV on average.", "Coordinates of k are in the reciprocal axes of the conventional cell.", "The remaining notes are on the crystal's structure and ground state.", "A partly filled 5f shell has several states in r²SCAN, and a calculation can end in one that is up to 0.1 eV per atom above the lowest, with another gap and another ranking of the magnetic orders.", "The ground state's moments on neptunium are the spins alone, without the orbital moments that spin–orbit coupling brings. The real moments on neptunium, and their order, may be quite different, or they may vanish.", "r²SCAN puts the filled 5f levels of neptunium too high and the empty ones too low, so the real gap may be much wider than r²SCAN's, as it was by 1.5 to 2 eV in our tests of three dioxides.", "With spin–orbit coupling a gap in r²SCAN+rVV10 is usually too narrow, so it needn't be nearer the real one than the gap without.", "r²SCAN+rVV10 can choose the wrong magnetic order, or give one to a crystal that really has none."], "caution": "The crystal's structure or ground state is in some doubt; see the notes after the results.", "values": {"refractive_index_at_long_wavelengths": 1.78, "electronic_permittivity": 3.17, "refractive_index_at_589_nm": 1.82, "refractive_index_at_589_nm_by_polarisation": {"across c": 1.81, "along c": 1.82}, "birefringence_at_long_wavelengths": 0.003, "birefringence_at_589_nm": 0.004, "abbe_number": 32, "onset_of_direct_absorption_at_1_per_μm_eV": 3.61, "onset_above_band_gap_eV": 0.11, "onset_of_direct_absorption_at_10_per_μm_eV": 4.66, "direct_absorption_at_589_nm_per_μm": 0, "efficiency_of_an_ideal_solar_cell_0.5_μm_thick_by_direct_absorption_percent": 0.6}, "structure": {"cell": {"a": 6.505, "c": 18.397}, "sites": [["Ca", "3a", 0, 0, 0], ["Np", "3b", 0, 0, 0.5], ["Cl", "18f", 0.0115, 0.3328, 0.2485]], "relaxed_in": "r²SCAN+rVV10", "starting_structure": "a calculated one from the Alexandria database"}, "ground_state": {"method": "r²SCAN+rVV10", "program": "dft", "energy_above_hull_meV_per_atom": 0, "magnetic_order": "ferromagnetic", "kind_of_order_is_decided_in_this_method": false}, "notes_on_the_results": {"notes": ["Every transition is moved up by 1.74 eV, which makes the least direct gap 3.56 eV, as in HSE06. The band gap in HSE06 is 3.50 eV, and without phonons nothing is absorbed between the two.", "The transition across r²SCAN+rVV10's least direct gap, at the zone-boundary point k = (0.5, 0, 0.5), is forbidden or nearly so: its Kane energy 2|p|²/m is under 0.01 eV. No transition at that point up to 3.0 eV higher has a mean Kane energy of 1 eV.", "The polarisations' onsets lie close together: their spread, from where one reaches 1 per μm to where all do, is 0.01 eV.", "Up to 11 eV, the mean ε₂, smoothed by 0.1 eV, has 5 peaks, of which the lowest in energy and the most prominent are 1.2 at 4.8 eV, 1.5 at 5.7 eV, 3.6 at 6.8 eV and 3.2 at 8.6 eV.", "The remaining notes are on the crystal's structure and ground state.", "The magnetic order is undecided, since the lowest states are too close to rank with confidence.", "The gap depends on the order: in r²SCAN+rVV10 and on the same k-points, another state, with opposed spins and no net moment, has a gap that is 0.06 eV wider."]}, "run_times": {"this_property": ["HSE06 single point with band energies, 2 runs (8 atoms, 50 k-points, bands at 3 k-points, spin-polarised): 3.1 to 3.8 min each on 16 vCPUs (Intel Xeon).", "PBEsol+U single point, 7 runs (8 atoms, 16 k-points, spin-polarised): 7 to 80 s each on 4 vCPUs (Intel Xeon), summing to 5.5 min.", "PBEsol+U search for the lowest filling of the orbitals (8 atoms, 16 k-points, spin-polarised, light settings): 72 s on 4 vCPUs (Intel Xeon).", "r²SCAN+rVV10 single point with independent-particle optics, 2 runs (8 atoms, 200 k-points, spin-polarised): 67 s (1 k-point for the optics, 33 empty bands) and 99 s (58 empty bands, k·p interpolation between the k-points) on 16 vCPUs.", "Together these used 3.0 vCPU-hours."]}}